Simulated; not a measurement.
{"formula": "Zr6TiAs2", "space_group": "P-62m", "property": "relaxed structure and formation energy", "method": {"name": "r²SCAN", "program": "dft", "known_error": "On compounds other than oxides and halides in our tests, it missed measured formation enthalpies by 0.06 eV per atom and volumes by 1.6% on average. Its competing phases and elements may have used any of our builds. Put on one zero, their energies agreed within 0.13 meV per atom in nine of ten, but about one magnetic run in fifty ended in another state."}, "notes": ["A learned potential took the relaxation's first steps, and DFT finished it. No distortion of lower symmetry was looked for, except any that an order of spins or orbitals brings, so the crystal may be unstable against one.", "The hull is built from a list of measured and predicted phases of these elements, in the same method. Most of those were relaxed by a learned potential and then loosely by DFT, which in a few left the potential's cell as it was.", "In our tests the cohesive energies of 22 transition metals missed by 0.4 eV per atom on average, and a compound carries its elements' errors in proportion.", "The states at the Fermi level are averaged over about 0.1 eV.", "A label such as Zr1 counts that element's sites, in the structure's order.", "Our list of phases has no other structure of this formula, so none was compared."], "structure": {"cell": {"a": 7.425, "c": 3.864}, "sites": [["Zr", "3f", 0.4154, 0, 0], ["Zr", "3g", 0.7477, 0, 0.5], ["Ti", "1a", 0, 0, 0], ["As", "2d", "1/3", "2/3", 0.5]], "relaxed_in": "r²SCAN", "before_relaxation": {"source": "a calculated one from the Open Quantum Materials Database", "space_group": "P-62m", "cell": {"a": 7.471, "c": 3.819}, "sites": [["Zr", "3f", 0.4149, 0, 0], ["Zr", "3g", 0.7462, 0, 0.5], ["Ti", "1a", 0, 0, 0], ["As", "2d", "1/3", "2/3", 0.5]]}}, "values": {"formation_energy_eV_per_atom": -0.642, "energy_above_hull_meV_per_atom": 99, "cohesive_energy_eV_per_atom": 5.59, "band_gap_eV": 0.0, "states_at_fermi_level_per_eV_per_atom": 0.52, "unenhanced_sommerfeld_coefficient_mJ_per_K2_per_mol_of_atoms": 1.22, "density_g_per_cm3": 6.71, "volume_Å3_per_atom": 20.5, "magnetic_order": "none", "dimensions_of_bonding": 3, "is_polar": false, "nearest_neighbours_Å": {"Zr–Ti": 2.69, "Zr–As": 2.82}, "neighbours": {"Zr1": "4 As at 2.95 Å, 1 Ti at 3.08 Å and 6 Zr (2 at 3.13 and 4 at 3.31 Å)", "Zr2": "2 Ti at 2.69 Å, 2 As at 2.82 Å and 8 Zr (2 at 3.13, 2 at 3.25 and 4 at 3.31 Å)", "Ti": "9 Zr (6 at 2.69 and 3 at 3.08 Å) [tricapped trigonal prism]", "As": "9 Zr (3 at 2.82 and 6 at 2.95 Å)"}, "shortest_distances_of_other_pairs_Å": {"Ti–Ti": 3.86}, "lowest_mixture_of_other_formulas": [{"formula": "Zr3As", "space_group": "P4_2/n", "share_of_atoms": 0.889, "formation_energy_eV_per_atom": -0.834, "structure_is_from": "the Materials Project"}, {"formula": "Ti", "share_of_atoms": 0.111}], "energy_above_that_mixture_meV_per_atom": 99}, "notes_on_the_results": {"notes": ["Through its 4 As, Zr1 shares edges with 8 Zr, and corners with 16 Zr (Zr–As–Zr 70 to 139°). Through its 2 As, Zr2 shares edges with 2 Zr, and corners with 12 Zr (Zr–As–Zr 70 to 139°). That count leaves out Ti.", "The formation energy is relative to ω-Zr (lower in r²SCAN than its usual form), ω-Ti (lower in r²SCAN than its usual form) and black As (not its usual form).", "No lower state came from starting with parallel or opposed spins."]}, "run_times": {"relaxation_and_ground_state": ["The learned potential PET-MAD, first guess at the structure, which DFT may not use (9 atoms): 9 s on 4 vCPUs (AMD EPYC).", "r²SCAN single point, 10 runs: from 12 s (9 atoms, 225 k-points, light settings) to 59 s (18 atoms, 5×5×5 k-mesh, spin-polarised, light settings) on 4 vCPUs (Intel Xeon), summing to 3.8 min.", "r²SCAN single point, 2 runs (18 atoms, spin-polarised, light settings): 54 s (180 k-points) and 74 s (162 k-points) on 16 vCPUs (Intel Xeon).", "r²SCAN relaxation (9 atoms, 250 k-points, 6 steps): 35 s on 4 vCPUs (Intel Xeon).", "r²SCAN single point with band energies (9 atoms, 270 k-points, bands at 128 k-points): 10 s on 16 vCPUs (AMD EPYC).", "Together these used 55 vCPU-minutes."]}}